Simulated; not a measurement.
{"formula": "BaAgMgCl6", "space_group": "C2", "property": "magnetic ground state among collinear orders", "method": {"name": "r²SCAN+rVV10", "program": "dft", "known_error": "On insulators without a U in our tests, it told rightly whether a magnet has a net moment or is an antiferromagnet in 124 of 135, missed measured ordered moments by 0.4 μB on average, and gave an order to 9 of 22 that really have none. Its competing phases and elements may have used any of our builds. Put on one zero, their energies agreed within 0.13 meV per atom in nine of ten, but about one magnetic run in fifty ended in another state."}, "notes": ["The moments are spins alone, and a site's is that within a sphere whose radius is about 0.4 of its atom's shortest bond.", "A label such as Cl1 counts that element's sites, in the structure's order.", "Without a U, the gap in r²SCAN+rVV10 of a compound with moments on an open d shell can be several times too narrow."], "caution": "Some of these results are doubtful; see the notes after them.", "values": {"magnetic_order": "antiferromagnetic", "kind_of_order_is_decided_in_this_method": true, "net_moment_μB_per_formula_unit": 0.0, "site_moments_μB": {"Ag": [0.4, -0.4], "Cl1": [0.13, -0.13], "Cl3": [0.11, -0.11]}, "list_of_orders": [{"order": "the ground state's order (spins opposed in none of the Ag–Ag pairs at 6.47 Å and all at 6.56 Å)", "energy_meV_per_magnetic_atom": -1.0}, {"order": "spins opposed in half of the Ag–Ag pairs at 6.47 Å and all at 6.56 Å", "energy_meV_per_magnetic_atom": -1.0}, {"order": "spins opposed in all of the Ag–Ag pairs at 6.47 Å and none at 6.56 Å", "energy_meV_per_magnetic_atom": -0.7}, {"order": "spins opposed in all of the Ag–Ag pairs at 6.47 Å and all at 6.56 Å", "energy_meV_per_magnetic_atom": -0.6}, {"order": "parallel spins", "energy_meV_per_magnetic_atom": 0}]}, "structure": {"cell": {"a": 6.924, "b": 10.934, "c": 6.563, "beta": 94.31}, "sites": [["Ag", "2a", 0, 0, 0], ["Ba", "2b", 0, 0.678, 0.5], ["Mg", "2a", 0, 0.3436, 0], ["Cl", "4c", 0.1192, 0.1676, 0.2273], ["Cl", "4c", 0.171, 0.4781, 0.2467], ["Cl", "4c", 0.1963, 0.8449, 0.197]], "relaxed_in": "r²SCAN+rVV10", "starting_structure": "a calculated one from the Alexandria database"}, "ground_state": {"method": "r²SCAN+rVV10", "program": "dft", "energy_above_hull_meV_per_atom": 66}, "notes_on_the_results": {"notes": ["By their coarse meshes of k-points, the list's energies can be several meV off.", "Spins are parallel out to 6.47 Å, and opposed in all of the Ag–Ag pairs at 6.56 Å and in none at 6.92 Å. The spins form alternating (001) layers, 6.5 Å apart. With its spins parallel, the net moment is 1.00 μB per formula unit, which counts the spin outside the spheres too.", "This is the lowest state found from seven collinear starts. The list's distances and energies, per Ag, are from rougher runs with fewer k-points, on the structure relaxed from parallel spins. With the full k-points, and relaxed only where that promised a gain, this state lies 1.0 meV per Ag below parallel spins. Relaxing this order promised next to no gain, so its structure is the one to which the parallel start relaxed. The list leaves out further states, from −0.6 up."]}}